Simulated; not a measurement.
{"formula": "InGaP2", "space_group": "R3m", "property": "relaxed structure and formation energy", "method": {"name": "r²SCAN", "program": "dft", "known_error": "On compounds other than oxides and halides in our tests, it missed measured formation enthalpies by 0.06 eV per atom and volumes by 1.6% on average. Its competing phases and elements may have used one too. Put on one zero, their energies agreed within 0.13 meV per atom in nine of ten, but about one magnetic run in fifty ended in another state."}, "notes": ["A learned potential took the relaxation's first steps, and DFT finished it. No distortion of lower symmetry was looked for, except any that an order of spins or orbitals brings, so the crystal may be unstable against one.", "The hull is built from a list of measured and predicted phases of these elements, in the same method. Most of those were relaxed by a learned potential and then loosely by DFT, which in a few left the potential's cell as it was.", "A label such as P1 counts that element's sites, in the structure's order.", "The relaxed crystal is itself among the listed phases, one from the Materials Project."], "values": {"formation_energy_eV_per_atom": -0.41, "energy_above_hull_meV_per_atom": 42, "cohesive_energy_eV_per_atom": 3.41, "band_gap_eV": 1.09, "gap_is_direct": true, "least_direct_gap_eV": 1.09, "density_g_per_cm3": 4.45, "volume_Å3_per_atom": 22.98, "magnetic_order": "none", "dimensions_of_bonding": 3, "is_polar": true, "nearest_neighbours_Å": {"Ga–P": 2.35, "In–P": 2.5}, "neighbours": {"In": "4 P (3 at 2.50 and 1 at 2.55 Å) [InP₄ tetrahedron]", "Ga": "4 P (1 at 2.35 and 3 at 2.43 Å) [GaP₄ tetrahedron]", "P1": "3 Ga at 2.43 Å and 1 In at 2.55 Å", "P2": "1 Ga at 2.35 Å and 3 In at 2.50 Å"}, "lowest_mixture_of_other_formulas": [{"formula": "GaP", "space_group": "F-43m", "share_of_atoms": 0.5, "formation_energy_eV_per_atom": -0.526, "structure_is_from": "the Materials Project"}, {"formula": "InP", "space_group": "F-43m", "share_of_atoms": 0.5, "formation_energy_eV_per_atom": -0.378, "structure_is_from": "the Materials Project"}], "energy_above_that_mixture_meV_per_atom": 42}, "measured": ["Measured: band gap 1.85 eV (CuPt-ordered, 298 K, ordered alloy, smallest gap observed).", "Measured: band gap 1.8 eV (spontaneously ordered sample, approximate value)."], "structure": {"cell": {"a": 4.014, "c": 19.761}, "sites": [["In", "3a", 0, 0, 0], ["Ga", "3a", 0, 0, 0.4997], ["P", "3a", 0, 0, 0.1293], ["P", "3a", 0, 0, 0.6187]], "relaxed_in": "r²SCAN", "before_relaxation": {"source": "a calculated one from the Materials Project", "space_group": "R3m", "cell": {"a": 4.055, "c": 19.903}, "sites": [["In", "3a", 0, 0, 0], ["Ga", "3a", 0, 0, 0.5], ["P", "3a", 0, 0, 0.1297], ["P", "3a", 0, 0, 0.6193]]}}, "notes_on_the_results": {"notes": ["Through its 4 P, In shares corners with 6 In (In–P–In 107°) and 6 Ga. Through its 4 P, Ga shares corners with 6 In and 6 Ga (Ga–P–Ga 111°).", "The formation energy is relative to tetragonal In, α-Ga and black P (measured enthalpies usually start from red P or else from white P, which lies higher).", "Another structure of this formula, one from Alexandria in space group I-42d, lies 30 meV per atom below the crystal. That structure has a formation energy of −0.440 eV per atom and 22.8 Å³ per atom, and is listed with 8 atoms in its primitive cell. On its own mesh of k-points, that structure's gap is 1.6 eV in r²SCAN.", "No moments survive from a start with parallel spins.", "The band gap is direct, at Γ.", "At its size, the gap in r²SCAN is typically 20 to 40% too narrow, by our tests, and can be under half the real one."]}, "run_times": {"relaxation_and_ground_state": ["The learned potential PET-MAD, first guess at the structure, which DFT may not use (4 atoms): 12 s on 4 vCPUs (Intel Xeon).", "r²SCAN single point, 2 runs (4 atoms): 3 s (108 k-points, spin-polarised) and 4 s (500 k-points) on 4 vCPUs (AMD EPYC).", "r²SCAN relaxation (4 atoms, 108 k-points, 4 steps): 4 s on 4 vCPUs (Intel Xeon 6975P-C).", "r²SCAN single point with band energies, 2 runs (4 atoms, 108 k-points): 3 s (bands at 3 k-points) and 8 s (bands at 68 k-points) on 4 vCPUs (AMD EPYC).", "Together these used 2.3 vCPU-minutes."]}}